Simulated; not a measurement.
{"formula": "Cs3Rb2KAs2", "space_group": "P3m1", "property": "refractive index and optical absorption", "method": {"name": "r²SCAN+rVV10 by independent particles, moved to HSE06's gap, without excitons, local fields, phonons or spin–orbit coupling", "program": "dft", "known_error": "In our tests on 54 crystals with direct gaps over 1.2 eV, it missed the refractive index measured below the gap by 3% on average, while Abbe numbers were about a quarter too high, and absorption near the edge was often only half the measured."}, "caution": "The crystal's structure or ground state is in some doubt; see the notes after the results.", "structure": {"cell": {"a": 6.042, "c": 11.003}, "sites": [["Cs", "1a", 0, 0, 0], ["Cs", "1a", 0, 0, 0.3354], ["Cs", "1b", "1/3", "2/3", 0.5059], ["Rb", "1c", "2/3", "1/3", 0.1562], ["Rb", "1c", "2/3", "1/3", 0.6765], ["K", "1b", "1/3", "2/3", 0.8433], ["As", "1a", 0, 0, 0.6739], ["As", "1b", "1/3", "2/3", 0.1603]], "relaxed_in": "r²SCAN+rVV10", "starting_structure": "a calculated one from the Open Quantum Materials Database"}, "values": {"refractive_index_at_long_wavelengths": 2.65, "electronic_permittivity": 7.0, "refractive_index_at_589_nm": 2.42, "refractive_index_at_589_nm_by_polarisation": {"across c": 1.92, "along c": 3.2}, "birefringence_at_long_wavelengths": 0.081, "birefringence_at_589_nm": 1.273, "abbe_number": null, "onset_of_direct_absorption_at_1_per_μm_eV": 0.84, "onset_above_band_gap_eV": 0.36, "onset_of_direct_absorption_at_10_per_μm_eV": 1.51, "direct_absorption_at_589_nm_per_μm": 23, "efficiency_of_an_ideal_solar_cell_0.5_μm_thick_by_direct_absorption_percent": 10.4}, "ground_state": {"method": "r²SCAN+rVV10", "program": "dft", "energy_above_hull_meV_per_atom": 21, "magnetic_order": "none"}, "notes_on_the_results": {"notes": ["Every transition is moved up by 0.29 eV, which makes the least direct gap 0.74 eV, as in HSE06. The band gap in HSE06 is 0.47 eV, and without phonons nothing is absorbed between the two.", "The transition across r²SCAN+rVV10's least direct gap, at Γ, is weak: its Kane energy 2|p|²/m is 0.76 eV, as a mean over polarisations (0.00 across c and 2.3 along c). That is summed over the 3 transitions within about 0.03 eV of the lowest. The first transition at that point whose mean Kane energy is 1 eV or more lies 0.34 eV higher.", "Some polarisation reaches 1 per μm at 0.75 eV, and at 1.08 eV all of them do, a spread of 0.33 eV. By axis, it is first reached at 1.08 eV across c and 0.75 eV along c.", "Up to 8 eV, the mean ε₂, smoothed by 0.1 eV, has peaks of 7.0 at 1.9 eV and 6.5 at 3.5 eV.", "Light of 589 nm lies above the direct gap, so the index there is the real part of a complex one, which we haven't tested and which can change fast with the wavelength. The mean index doesn't rise from 656 nm to 486, where it is 2.87 and 2.19, so it has no Abbe number.", "Sunlight (AM1.5G) offers 66.8 mA/cm² above the band gap of 0.47 eV, of which a film 500 nm thick on a mirror, with no reflection at its front, absorbs 53.0 by direct transitions. With only the radiative loss of a perfect absorber with that gap, a film's efficiency would be 10.4%.", "The onsets share the error of HSE06's gap. In our tests on 27 semiconductors to which it gave under 1 eV, HSE06 missed the measured gap by 0.2 eV on average.", "The remaining notes are on the crystal's structure and ground state.", "In r²SCAN+rVV10, a gap as narrow as this crystal's is often half the real one, or less."]}, "run_times": {"this_property": ["HSE06 single point with band energies, 2 runs (8 atoms, 75 k-points): 27 s (bands at 4 k-points) and 31 s (bands at 5 k-points) on 16 vCPUs (AMD EPYC).", "r²SCAN+rVV10 single point with independent-particle optics (8 atoms, 144 k-points, 100 bands, k·p interpolation between the k-points): 2.3 min on 4 vCPUs (Intel Xeon).", "r²SCAN+rVV10 single point with independent-particle optics (8 atoms, 144 k-points, 1 k-point for the optics, 12 empty bands): 60 s on 4 vCPUs (Intel Xeon).", "Together these used 29 vCPU-minutes."]}}